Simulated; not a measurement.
{"formula": "TaNb2Ir", "space_group": "Ama2", "property": "relaxed structure and formation energy", "method": {"name": "r²SCAN", "program": "our DFT code", "known_error": "On alloys and other crystals with few anions or none in our tests, it missed measured formation enthalpies by 0.05 eV per atom and volumes by 1.5% on average. Its competing phases and elements may have used any of our builds. Put on one zero, their energies agreed within 0.13 meV per atom in nine of ten, but about one magnetic run in fifty ended in another state."}, "notes": ["A learned potential took the relaxation's first steps, and DFT finished it. No distortion of lower symmetry was looked for, except any that an order of spins or orbitals brings, so the crystal may be unstable against one.", "The values with spin–orbit coupling rest on a further run, with no atom moved. All the others leave it out. In our tests on six compounds, our DFT code and VASP differed by 0.01 eV per atom on average in the coupling's effect on the formation energy.", "The hull is built from a list of measured and predicted phases of these elements, in the same method. Most of those were relaxed by a learned potential and then loosely by DFT, which in a few left the potential's cell as it was.", "In our tests the cohesive energies of 22 transition metals missed by 0.4 eV per atom on average, and a compound carries its elements' errors in proportion.", "The states at the Fermi level are averaged over about 0.1 eV.", "A label such as Nb1 counts that element's sites, in the structure's order.", "The formation energy is relative to bcc Ta, bcc Nb and fcc Ir.", "Our list of phases has no other structure of this formula, so none was compared."], "structure": {"cell": {"a": 5.129, "b": 7.292, "c": 7.291}, "sites": [["Ta", "4b", 0.25, 0.1246, 0], ["Nb", "4a", 0, 0, 0.3747], ["Nb", "4b", 0.25, 0.375, 0.2503], ["Ir", "4b", 0.25, 0.252, 0.625]], "relaxed_in": "r²SCAN", "before_relaxation": {"source": "a calculated one from the Open Quantum Materials Database", "space_group": "Ama2", "cell": {"a": 5.16, "b": 7.325, "c": 7.325}, "sites": [["Ta", "4b", 0.25, 0.1246, 0], ["Nb", "4a", 0, 0, 0.3746], ["Nb", "4b", 0.25, 0.375, 0.2504], ["Ir", "4b", 0.25, 0.2522, 0.6249]]}}, "values": {"formation_energy_eV_per_atom": -0.507, "energy_above_hull_meV_per_atom": 0, "cohesive_energy_eV_per_atom": 7.49, "band_gap_eV": 0.0, "states_at_fermi_level_per_eV_per_atom": 0.44, "unenhanced_sommerfeld_coefficient_mJ_per_K2_per_mol_of_atoms": 1.04, "density_g_per_cm3": 13.61, "volume_Å3_per_atom": 17.04, "magnetic_order": "none", "formation_energy_with_spin_orbit_eV_per_atom": -0.524, "band_gap_with_spin_orbit_eV": 0.0, "states_at_fermi_level_with_spin_orbit_per_eV_per_atom": 0.46, "dimensions_of_bonding": 3, "is_polar": true, "nearest_neighbours_Å": {"Nb–Nb": 2.56, "Ta–Nb": 2.57, "Ta–Ir": 2.87}, "neighbours": {"Ta": "8 Nb (2 at 2.57 to 2.58 and 6 at 3.14 to 3.16 Å), 4 Ir (3 at 2.87 and 1 at 2.89 Å) and 2 Ta at 3.14 Å", "Nb1": "6 Nb (2 at 2.56, 2 at 3.15 and 2 at 3.16 Å), 4 Ir (2 at 2.87 and 2 at 2.89 Å) and 4 Ta (2 at 3.15 and 2 at 3.16 Å)", "Nb2": "4 Ta (1 at 2.57, 1 at 2.58 and 2 at 3.14 Å), 4 Ir (3 at 2.88 and 1 at 2.90 Å) and 6 Nb (4 at 3.15 and 2 at 3.16 Å)", "Ir": "4 Ta (3 at 2.87 and 1 at 2.89 Å) and 8 Nb at 2.87 to 2.90 Å [icosahedron]"}, "lowest_mixture_of_other_formulas": [{"formula": "TaNb5Ir2", "space_group": "P-4m2", "share_of_atoms": 0.667, "formation_energy_eV_per_atom": -0.497, "structure_is_from": "OQMD"}, {"formula": "Ta2NbIr", "space_group": "Ama2", "share_of_atoms": 0.333, "formation_energy_eV_per_atom": -0.525, "structure_is_from": "OQMD"}], "energy_above_that_mixture_meV_per_atom": 0}, "notes_on_the_results": {"notes": ["The relaxed crystal is itself among the listed phases, one from OQMD.", "No lower state came from starting with parallel spins."]}, "run_times": {"relaxation_and_ground_state": ["The learned potential PET-MAD, first guess at the structure, which DFT may not use (8 atoms): 14 s on 4 vCPUs (AMD EPYC).", "Our DFT code, r²SCAN single point, 5 runs (8 atoms): from 21 s (250 k-points, light settings) to 41 s (640 k-points) on 4 vCPUs (Intel Xeon), summing to 2.5 min.", "Our DFT code, r²SCAN relaxation (8 atoms, 250 k-points, 5 steps): 12 s on 16 vCPUs (Intel Xeon).", "Our DFT code, r²SCAN single point with band energies (8 atoms, 320 k-points, bands at 272 k-points): 27 s on 16 vCPUs (Intel Xeon).", "Our DFT code, r²SCAN single point with density of states (8 atoms, 128 k-points, 1,024-point k-mesh for the density of states): 46 s on 4 vCPUs (Intel Xeon).", "Our DFT code, r²SCAN+SOC single point with density of states (8 atoms, 128 k-points, 1,024-point k-mesh for the density of states): 43 s on 16 vCPUs (Intel Xeon).", "Together these used 36 vCPU-minutes."]}}